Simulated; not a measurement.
{"material": "amorphous Sm₀.₇B₀.₃O₁.₅ on Si", "family": "amorphous insulators on silicon, germanium and other cubic channels", "design": {"channel": "Si", "host": "Sm", "guest": "B", "share": 0.3, "nitrogen": 0}, "what": "one cell of amorphous Sm₀.₇B₀.₃O₁.₅", "formula": "Sm28B12O60", "method": "Quenched from the melt with the learned potential PET-MAD, which also gave the vibrations, and relaxed with its cell in r²SCAN (our DFT code). The gap with vibrations is from one snapshot, so its difference from the gap at rest is noisy. A gap is at Γ. It passes over one filled level for every 20 anions, and up to as many empty ones that are spread over fewer than ten atoms. The optical permittivity is from r²SCAN in VASP.", "check_against_measurements": {"summary": "This method failed its check, against internal photoemission from one group on 12 channels and photoemission from seven groups on silicon. Between channels, a change in the insulator's conduction edge over the channel's valence edge was 0.68 eV off (root mean square), where 0.5 was allowed and predicting no change gives 0.70. A change of insulator was 0.69 eV off for electrons, against 0.64, and 0.87 for holes, against 0.92. Without silica, both were about twice as far off as predicting no change. Against internal photoemission, the conduction edges of insulators other than silica lay 0.5 eV too low on silicon, on average, and 0.5 eV too high on germanium. Barriers for holes were 0.7 eV too high on average, and Al₂O₃'s and HfO₂'s on silicon 0.9 to 2.3 eV too high. Nine of the alloy channels weren't compared, SiGe among them. The channel's gap, which the barrier for electrons subtracts, is unchecked, as are the density, the permittivity and the bonds.", "properties": {}}, "known_limit": "Where our DFT code holds a lanthanide's 4f shell in the core, it uses pslibrary's PAW files with an added f projector. That projector was set by agreement with VASP, so a repeat in VASP isn't wholly independent.", "caveats": ["The learned potential treated Sm as Y. DFT has Sm with its 4f shell in the core, so the edges leave out any 4f levels.", "By our own rule, a cell is partly crystallised if its cations' strongest Bragg peak is over half a perfect crystal's. Glassy ones have 0.15 to 0.4 of it, and some lie between.", "The hybrid's gaps of these glasses can miss those of real films by about 2 eV either way. Silica's is 9.9 eV against a measured 8.9 (Afanas'ev and Stesmans, 2000)."], "quench_ps": 14.1, "partly_crystallised": false, "density_g_cm3": 6.009, "optical_permittivity_zz": 3.438, "gap_ev": {"r2scan": 4.44, "hse06": 5.463, "dielectric_dependent_pbe0": 6.573, "dielectric_dependent_pbe0_with_vibrations": 6.362}, "cations": {"B": {"anions_around": 3.0, "median_bond_angstrom": 1.381}, "Sm": {"anions_around": 6.464, "median_bond_angstrom": 2.367}}, "largest_force_left_ev_angstrom": 0.03, "structure_from_learned_potential": {"lattice_angstrom": [[11.023, 0.0, 0.0], [0.0, 11.023, 0.0], [0.0, 0.0, 11.023]], "sites_fractional": [["O", 0.186, 0.6549, 0.0544], ["B", 0.5293, 0.8326, 0.8913], ["Sm", 0.1005, 0.3131, 0.9146], ["O", 0.5675, 0.7382, 0.9684], ["B", 0.7157, 0.7318, 0.6649], ["O", 0.2113, 0.9732, 0.3062], ["Sm", 0.097, 0.9713, 0.4697], ["B", 0.1799, 0.9633, 0.9772], ["O", 0.2273, 0.6712, 0.7625], ["Sm", 0.4711, 0.0262, 0.0802], ["Sm", 0.3082, 0.1694, 0.6888], ["O", 0.8411, 0.1272, 0.2985], ["O", 0.7603, 0.6949, 0.7783], ["O", 0.698, 0.4266, 0.7546], ["O", 0.5169, 0.6538, 0.3503], ["Sm", 0.3576, 0.6672, 0.9592], ["O", 0.4063, 0.1204, 0.2362], ["O", 0.8566, 0.0302, 0.0168], ["Sm", 0.654, 0.5668, 0.896], ["O", 0.9723, 0.1386, 0.4701], ["O", 0.5461, 0.2044, 0.7573], ["Sm", 0.7923, 0.8994, 0.8601], ["O", 0.779, 0.0791, 0.7609], ["O", 0.567, 0.1337, 0.4932], ["O", 0.6891, 0.8536, 0.6599], ["O", 0.7025, 0.6463, 0.5769], ["O", 0.0339, 0.9858, 0.6775], ["O", 0.3843, 0.343, 0.5882], ["O", 0.1803, 0.8081, 0.5282], ["Sm", 0.2203, 0.8017, 0.2057], ["Sm", 0.1381, 0.3015, 0.4757], ["Sm", 0.3396, 0.8084, 0.6415], ["O", 0.844, 0.2436, 0.032], ["O", 0.4002, 0.9968, 0.6394], ["O", 0.8134, 0.7849, 0.0585], ["O", 0.2402, 0.1258, 0.498], ["Sm", 0.8898, 0.4957, 0.7367], ["O", 0.4296, 0.8083, 0.8242], ["Sm", 0.5948, 0.0313, 0.6674], ["Sm", 0.5802, 0.3434, 0.6187], ["O", 0.6223, 0.9488, 0.1831], ["O", 0.9842, 0.8464, 0.8386], ["O", 0.5777, 0.4162, 0.4305], ["Sm", 0.208, 0.4802, 0.1634], ["B", 0.4613, 0.7157, 0.4453], ["O", 0.2045, 0.4884, 0.5349], ["Sm", 0.7103, 0.5783, 0.3957], ["Sm", 0.9392, 0.17, 0.6657], ["B", 0.8173, 0.6787, 0.1274], ["O", 0.1624, 0.9734, 0.8492], ["Sm", 0.0953, 0.6396, 0.4757], ["Sm", 0.7249, 0.2476, 0.863], ["O", 0.6712, 0.3259, 0.1926], ["Sm", 0.8572, 0.4329, 0.1113], ["O", 0.2924, 0.3147, 0.8306], ["O", 0.7783, 0.2841, 0.5451], ["Sm", 0.3785, 0.4776, 0.414], ["Sm", 0.5757, 0.7591, 0.182], ["O", 0.2579, 0.3532, 0.3204], ["O", 0.7594, 0.7811, 0.3143], ["O", 0.9566, 0.865, 0.3453], ["O", 0.9283, 0.6352, 0.1597], ["Sm", 0.8171, 0.9503, 0.1981], ["B", 0.0588, 0.9316, 0.787], ["O", 0.117, 0.8821, 0.0458], ["O", 0.4168, 0.6456, 0.541], ["B", 0.8762, 0.7695, 0.3622], ["O", 0.3963, 0.8174, 0.12], ["Sm", 0.6765, 0.2404, 0.3652], ["B", 0.9168, 0.1413, 0.0267], ["Sm", 0.2983, 0.4716, 0.7124], ["B", 0.1148, 0.616, 0.7486], ["B", 0.9492, 0.1645, 0.3483], ["Sm", 0.4206, 0.3585, 0.9725], ["O", 0.716, 0.6059, 0.151], ["O", 0.8248, 0.4019, 0.3707], ["O", 0.2726, 0.0336, 0.0243], ["O", 0.0433, 0.4317, 0.0654], ["B", 0.8563, 0.3661, 0.4862], ["O", 0.5859, 0.9428, 0.8938], ["O", 0.6424, 0.3933, 0.9959], ["Sm", 0.0105, 0.6864, 0.9805], ["O", 0.1236, 0.2458, 0.6795], ["O", 0.9041, 0.6632, 0.4176], ["O", 0.9569, 0.4051, 0.5458], ["O", 0.0998, 0.5105, 0.8177], ["B", 0.6285, 0.3025, 0.0833], ["O", 0.2537, 0.3049, 0.0636], ["O", 0.3946, 0.5179, 0.0865], ["O", 0.024, 0.6464, 0.6733], ["O", 0.0402, 0.1508, 0.0253], ["Sm", 0.2085, 0.1578, 0.1858], ["O", 0.22, 0.6259, 0.3141], ["O", 0.8559, 0.5424, 0.9353], ["Sm", 0.3972, 0.0368, 0.4132], ["O", 0.4417, 0.8371, 0.4442], ["O", 0.9133, 0.3073, 0.8054], ["O", 0.0411, 0.2234, 0.2919], ["O", 0.5647, 0.2053, 0.037], ["O", 0.4498, 0.5201, 0.8399]]}, "structure_after_r2scan": {"lattice_angstrom": [[11.437, -0.492, -0.276], [-0.492, 10.93, -0.022], [-0.276, -0.022, 11.744]], "sites_fractional": [["O", 0.1957, 0.6625, 0.0537], ["B", 0.5358, 0.8365, 0.8846], ["Sm", 0.0685, 0.3401, 0.9384], ["O", 0.5567, 0.7417, 0.9608], ["B", 0.725, 0.7276, 0.6785], ["O", 0.2335, 0.9897, 0.3053], ["Sm", 0.0954, 0.9661, 0.4407], ["B", 0.185, 0.9658, 0.998], ["O", 0.2333, 0.6526, 0.7544], ["Sm", 0.4752, 0.0252, 0.1269], ["Sm", 0.2464, 0.126, 0.7118], ["O", 0.8219, 0.1208, 0.315], ["O", 0.7596, 0.696, 0.791], ["O", 0.6896, 0.4268, 0.7653], ["O", 0.5193, 0.6681, 0.3591], ["Sm", 0.3533, 0.67, 0.9434], ["O", 0.4828, 0.1295, 0.2874], ["O", 0.8492, 0.044, 0.0147], ["Sm", 0.6478, 0.5648, 0.9078], ["O", 0.9605, 0.1216, 0.4759], ["O", 0.5622, 0.196, 0.7654], ["Sm", 0.8019, 0.9041, 0.8604], ["O", 0.786, 0.084, 0.7589], ["O", 0.5791, 0.1416, 0.5233], ["O", 0.6939, 0.8432, 0.6651], ["O", 0.7343, 0.6366, 0.599], ["O", 0.055, 0.019, 0.7191], ["O", 0.3925, 0.3498, 0.5866], ["O", 0.1731, 0.8098, 0.5218], ["Sm", 0.23, 0.8092, 0.2027], ["Sm", 0.1376, 0.2922, 0.462], ["Sm", 0.3354, 0.7939, 0.6315], ["O", 0.8781, 0.261, 0.0164], ["O", 0.3838, 0.997, 0.6425], ["O", 0.8189, 0.789, 0.0426], ["O", 0.2251, 0.1161, 0.5127], ["Sm", 0.8724, 0.5195, 0.7437], ["O", 0.4384, 0.8165, 0.8122], ["Sm", 0.5839, 0.0174, 0.6867], ["Sm", 0.5813, 0.3298, 0.6187], ["O", 0.6278, 0.9238, 0.1696], ["O", 0.9943, 0.8463, 0.8398], ["O", 0.5761, 0.4123, 0.4302], ["Sm", 0.2229, 0.4944, 0.1678], ["B", 0.4686, 0.7285, 0.4474], ["O", 0.2198, 0.485, 0.52], ["Sm", 0.7077, 0.5882, 0.416], ["Sm", 0.932, 0.1822, 0.6576], ["B", 0.8112, 0.6836, 0.1071], ["O", 0.1755, 0.9762, 0.8766], ["Sm", 0.0919, 0.619, 0.461], ["Sm", 0.7331, 0.2528, 0.8627], ["O", 0.6836, 0.278, 0.1718], ["Sm", 0.8435, 0.4359, 0.1247], ["O", 0.2681, 0.289, 0.8358], ["O", 0.807, 0.3299, 0.5294], ["Sm", 0.3882, 0.4731, 0.4235], ["Sm", 0.561, 0.7262, 0.1704], ["O", 0.2581, 0.3384, 0.3107], ["O", 0.7608, 0.7643, 0.2968], ["O", 0.9546, 0.8646, 0.3131], ["O", 0.9127, 0.6445, 0.1549], ["Sm", 0.8159, 0.952, 0.1876], ["B", 0.0694, 0.9421, 0.8108], ["O", 0.1115, 0.8862, 0.0549], ["O", 0.436, 0.6537, 0.5379], ["B", 0.8767, 0.7661, 0.3406], ["O", 0.3979, 0.8184, 0.12], ["Sm", 0.6569, 0.2353, 0.3596], ["B", 0.9237, 0.1484, 0.0255], ["Sm", 0.2815, 0.4403, 0.7035], ["B", 0.1155, 0.61, 0.7493], ["B", 0.9332, 0.1354, 0.3606], ["Sm", 0.4043, 0.3525, 0.9712], ["O", 0.7082, 0.6056, 0.1115], ["O", 0.8027, 0.4206, 0.3435], ["O", 0.2757, 0.0359, 0.0542], ["O", 0.0394, 0.4535, 0.0892], ["B", 0.8671, 0.3881, 0.4413], ["O", 0.6077, 0.9415, 0.8835], ["O", 0.6434, 0.3796, 0.0009], ["Sm", 0.0126, 0.6837, 0.9893], ["O", 0.1227, 0.2765, 0.6552], ["O", 0.9043, 0.6765, 0.4143], ["O", 0.9853, 0.415, 0.4473], ["O", 0.0745, 0.5467, 0.8443], ["B", 0.6167, 0.2849, 0.0765], ["O", 0.2382, 0.3212, 0.0628], ["O", 0.4101, 0.5382, 0.0865], ["O", 0.0429, 0.6119, 0.6555], ["O", 0.0432, 0.1496, 0.0351], ["Sm", 0.1898, 0.1644, 0.1837], ["O", 0.2185, 0.6365, 0.3116], ["O", 0.8507, 0.5336, 0.9386], ["Sm", 0.3952, 0.0502, 0.443], ["O", 0.4433, 0.8477, 0.4485], ["O", 0.9129, 0.3241, 0.7899], ["O", 0.0324, 0.1546, 0.2982], ["O", 0.5248, 0.2042, 0.0384], ["O", 0.4322, 0.5103, 0.8459]]}, "run_times": ["r²SCAN and HSE06 on the channel's crystal in our DFT code (8 atoms): 26 s on 16 vCPUs (Intel Xeon).", "melt, quench and vibrations of the glass with PET-MAD, 6 runs (100 atoms): 1,105 to 3,260 s each on 4 vCPUs (AMD EPYC, Intel Xeon).", "r²SCAN relaxation of the glass in our DFT code, 6 runs (100 atoms): 294 to 645 s each on 16 vCPUs (AMD EPYC, Intel Xeon).", "levels of the glass in our DFT code, once with HSE06 and twice with dielectric-dependent PBE0, 6 runs (100 atoms): 169 to 279 s each on 16 vCPUs (AMD EPYC, Intel Xeon).", "melt and quench of the insulator on the channel with PET-MAD, 10 runs (219 atoms): 625 to 1,197 s each on 16 vCPUs (AMD EPYC, Intel Xeon).", "r²SCAN relaxation of the stack in our DFT code, 10 runs (219 atoms): 126 to 310 s each on 16 vCPUs (AMD EPYC, Intel Xeon)."]}